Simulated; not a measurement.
{"series": "N atoms in place of O in amorphous In–Ga–Zn oxide (In:Ga:Zn = 2:2:1)", "what_changes": "the site, named by the metals about the O that was taken out", "about": "These values are gathered from the members' own records, and the series may have further members that aren't given here. A pair of members is compared in the methods that have both. The methods disagree on it if two put it in opposite orders, each by more than any stated margin, and it's otherwise too close to tell if one is within that margin. Signs are counted likewise. A percentage is null where the mean size is within the margin. Agreement between methods doesn't show that they're right.", "quantities": [{"quantity": "the level (+1/−1) from the conduction edge, in eV", "methods_and_checks": ["Plane-wave PAW DFT in our DFT code, in periodic amorphous cells of about 72 metal atoms that a learned potential quenched and r²SCAN relaxed. r²SCAN found the structures, and the hybrids are single points there. DD-PBE0 has 1/ε∞ of exact exchange, and HISS is a double range-separated hybrid. Each site is an O that was chosen at random, apart from its cell's others. \"HSE06, relaxed\" is no single point, but has each structure converged again in HSE06. At each charge DFT relaxed starting structures about the site. Where a first round of those gave a form of the wanted sort, with an even number of electrons, a learned potential proposed more. The lowest form of that sort was taken, which needn't be the lowest in the cell. Where hops were searched, it then settled, step by step, into any lower minimum that it reaches with its charge kept, either over less than 0.2 eV or, if that minimum is no hop away, by a way no higher than its lowest hop. The film wasn't annealed about it. At −1 it's the ion N³⁻ at the chosen O's site, or within 2.5 Å of it. At 0 that N has one hole, and at +1 it's bonded to a neighbouring O, wherever the two then lie. A lone N with two holes, or one that is bonded to several O, wasn't searched. A single hole counts as trapped if two atoms have at least 0.45 of its spin in r²SCAN, by Hirshfeld's moments. r²SCAN tends to spread a hole, and to distort the film too little about it. It may find none where a hybrid would, and the hybrids' single points may bind one too weakly. That, or a missed form, would make the correlation energy U too low. A formation energy has the Fermi level at the same method's conduction edge, counts N from ½N₂ and O from ½O₂ at rest, and has Kumagai and Oba's correction for a charge's images. A level (q/q′) is the Fermi level at which those charges' lowest forms tie. Unless they say otherwise, levels are counted from the same method's conduction edge in the perfect cell, with its atoms at rest, so a positive one is in the band. The valence edge is that cell's highest filled level, and a level under it means that the holes would rather be in the band. Two charges' forms may lie at different places, and what is calculated from both then includes the energy of that move. A site that has no such form, as one that traps nothing, has no value. At 30 sites of ten such defects in three compositions, r²SCAN's search was repeated with up to twice the starts and other random shakes. Of their 55 forms, 51 kept their energy within 0.05 eV. The other four differed by 0.3 to 0.5 eV (20 to 35% of r²SCAN's mean gap), two each way, so a search can miss a lower form. In cells four times as large, relaxed again in r²SCAN at the lower cutoff and with no new search, 55 formation energies moved by 0.13 eV, and 39 levels by 0.12 (root mean squares; both about 9% of that gap). Those of charged added O, of two holes and of two trapped electrons moved by up to 0.5. At the same structures, 16 r²SCAN levels differed in VASP by 0.04 eV, and 47 formation energies by 0.08 (root mean squares; 3 and 6% of that gap). From each method's conduction edge, 27 two-electron levels of added O, and of N, F or Cl in an O's place, lay on average 0.60 eV higher in r²SCAN than in the RPA with G₀W₀'s edge, and 0.42 higher in HSE06 (20 and 14% of G₀W₀'s gap). DD-PBE0's and HISS's differed from the RPA's by 2 and 4% of it (root mean squares). No energy or level of this defect in an amorphous film was compared with a measurement, so those and their trends with composition are unchecked. In crystals, the enthalpies of making Zn₃N₂, GaN and InN from their metals' oxides and N₂, with O₂ given off, were compared with measured ones, at 298 K and with r²SCAN's harmonic modes. HSE06's were 8% too low (0.39 eV for each N; a root mean square), which misses our bar of 0.2 eV, DD-PBE0's 8%, r²SCAN's 6% and HISS's 3%. HSE06's changes between metals were off by 22% of the measured changes, within our bar of 50%. In crystalline ZnO, the (0/−1) level's depth under the conduction edge was compared with a measured optical threshold. HSE06's was 45% too shallow (0.95 eV), which misses our bar of 0.3 eV, r²SCAN's 72%, DD-PBE0's 30% and HISS's 27%, though a threshold can overstate a level's depth. There HSE06 puts most of the neutral form's hole on N, as is observed. The level's change between oxides is unchecked. HSE06's gap of amorphous InGaZnO₄ is 21% under measured ones, and DD-PBE0's and HISS's are 8 to 9% over."], "members": [{"member": "cell 1, site 134 (In3Zn)", "r²SCAN": -0.53, "HSE06": -0.72, "DD-PBE0": -1.13, "HISS": -1.11}, {"member": "cell 1, site 137 (InGa2)", "note": "Its defect led to a lower form of the cell.", "r²SCAN": -0.71, "HSE06": -0.92, "DD-PBE0": -1.36, "HISS": -1.45}, {"member": "cell 2, site 108 (In3)", "r²SCAN": -0.94, "HSE06": -1.08, "DD-PBE0": -1.47, "HISS": -1.45, "HSE06, relaxed": -1.09}, {"member": "cell 2, site 91 (In3)", "r²SCAN": -0.56, "HSE06": -0.65, "DD-PBE0": -1.04, "HISS": -0.94, "HSE06, relaxed": -0.69}, {"member": "cell 3, site 73 (In2GaZn)", "r²SCAN": -0.67, "HSE06": -0.8, "DD-PBE0": -1.21, "HISS": -1.15, "HSE06, relaxed": -0.82}, {"member": "cell 3, site 80 (InGa2)", "note": "Its defect led to a lower form of the cell.", "r²SCAN": -0.34, "HSE06": -0.57, "DD-PBE0": -1.0, "HISS": -1.06, "HSE06, relaxed": -0.59}, {"member": "cell 4, site 126 (In2Ga)", "r²SCAN": -0.78, "HSE06": -0.93, "DD-PBE0": -1.36, "HISS": -1.35, "HSE06, relaxed": -0.96}, {"member": "cell 4, site 80 (In2Ga)", "r²SCAN": -0.88, "HSE06": -1.11, "DD-PBE0": -1.55, "HISS": -1.59, "HSE06, relaxed": -1.14}, {"member": "cell 5, site 118 (Ga2Zn)", "r²SCAN": -0.37, "HSE06": -0.53, "DD-PBE0": -0.93, "HISS": -0.85, "HSE06, relaxed": -0.57}, {"member": "cell 5, site 70 (InGaZn)", "r²SCAN": -0.46, "HSE06": -0.63, "DD-PBE0": -1.04, "HISS": -1.05, "HSE06, relaxed": -0.67}, {"member": "cell 6, site 159 (In2Ga)", "r²SCAN": -0.39, "HSE06": -0.58, "DD-PBE0": -0.99, "HISS": -0.92, "HSE06, relaxed": -0.62}, {"member": "cell 6, site 84 (InGa2)", "r²SCAN": -0.56, "HSE06": -0.82, "DD-PBE0": -1.24, "HISS": -1.27, "HSE06, relaxed": -0.85}, {"member": "cell 7, site 144 (In4)", "r²SCAN": -0.9, "HSE06": -1.1, "DD-PBE0": -1.52, "HISS": -1.55, "HSE06, relaxed": -1.14}, {"member": "cell 7, site 162 (InGa2)", "r²SCAN": -0.71, "HSE06": -0.93, "DD-PBE0": -1.36, "HISS": -1.42, "HSE06, relaxed": -0.96}, {"member": "cell 8, site 164 (InGaZn)", "note": "Its charges' forms lie 2.9 Å apart.", "r²SCAN": -0.62, "HSE06": -0.79, "DD-PBE0": -1.19, "HISS": -1.18, "HSE06, relaxed": -0.83}, {"member": "cell 8, site 84 (In3Zn)", "r²SCAN": -0.66, "HSE06": -0.82, "DD-PBE0": -1.24, "HISS": -1.21, "HSE06, relaxed": -0.85}], "agreement": {"margin": 0.05, "all methods": {"on_each_member's_sign": {"agree": 16, "disagree": 0}, "on_each_pair's_order": {"agree": 89, "disagree": 8, "too_close_to_tell": 23}}, "HSE06 against r²SCAN": {"on_each_member's_sign": {"agree": 16, "disagree": 0}, "on_each_pair's_order": {"agree": 96, "disagree": 0, "too_close_to_tell": 24}, "mean_difference": -0.181, "mean_absolute_difference_as_percent_of_the_mean_size": 28.8, "mean_absolute_difference_in_changes_between_members_as_percent_of_their_mean_size": 23.0}, "DD-PBE0 against r²SCAN": {"on_each_member's_sign": {"agree": 16, "disagree": 0}, "on_each_pair's_order": {"agree": 93, "disagree": 1, "too_close_to_tell": 26}, "mean_difference": -0.597, "mean_absolute_difference_as_percent_of_the_mean_size": 94.7, "mean_absolute_difference_in_changes_between_members_as_percent_of_their_mean_size": 29.4}, "HISS against r²SCAN": {"on_each_member's_sign": {"agree": 16, "disagree": 0}, "on_each_pair's_order": {"agree": 90, "disagree": 8, "too_close_to_tell": 22}, "mean_difference": -0.592, "mean_absolute_difference_as_percent_of_the_mean_size": 93.9, "mean_absolute_difference_in_changes_between_members_as_percent_of_their_mean_size": 55.4}, "HSE06, relaxed against r²SCAN": {"on_each_member's_sign": {"agree": 14, "disagree": 0}, "on_each_pair's_order": {"agree": 73, "disagree": 0, "too_close_to_tell": 18}, "mean_difference": -0.21, "mean_absolute_difference_as_percent_of_the_mean_size": 33.3, "mean_absolute_difference_in_changes_between_members_as_percent_of_their_mean_size": 23.5}}}, {"quantity": "the level (+1/0) from the conduction edge, in eV", "methods_and_checks": ["Plane-wave PAW DFT in our DFT code, in periodic amorphous cells of about 72 metal atoms that a learned potential quenched and r²SCAN relaxed. r²SCAN found the structures, and the hybrids are single points there. DD-PBE0 has 1/ε∞ of exact exchange, and HISS is a double range-separated hybrid. Each site is an O that was chosen at random, apart from its cell's others. \"HSE06, relaxed\" is no single point, but has each structure converged again in HSE06. At each charge DFT relaxed starting structures about the site. Where a first round of those gave a form of the wanted sort, with an even number of electrons, a learned potential proposed more. The lowest form of that sort was taken, which needn't be the lowest in the cell. Where hops were searched, it then settled, step by step, into any lower minimum that it reaches with its charge kept, either over less than 0.2 eV or, if that minimum is no hop away, by a way no higher than its lowest hop. The film wasn't annealed about it. At −1 it's the ion N³⁻ at the chosen O's site, or within 2.5 Å of it. At 0 that N has one hole, and at +1 it's bonded to a neighbouring O, wherever the two then lie. A lone N with two holes, or one that is bonded to several O, wasn't searched. A single hole counts as trapped if two atoms have at least 0.45 of its spin in r²SCAN, by Hirshfeld's moments. r²SCAN tends to spread a hole, and to distort the film too little about it. It may find none where a hybrid would, and the hybrids' single points may bind one too weakly. That, or a missed form, would make the correlation energy U too low. A formation energy has the Fermi level at the same method's conduction edge, counts N from ½N₂ and O from ½O₂ at rest, and has Kumagai and Oba's correction for a charge's images. A level (q/q′) is the Fermi level at which those charges' lowest forms tie. Unless they say otherwise, levels are counted from the same method's conduction edge in the perfect cell, with its atoms at rest, so a positive one is in the band. The valence edge is that cell's highest filled level, and a level under it means that the holes would rather be in the band. Two charges' forms may lie at different places, and what is calculated from both then includes the energy of that move. A site that has no such form, as one that traps nothing, has no value. At 30 sites of ten such defects in three compositions, r²SCAN's search was repeated with up to twice the starts and other random shakes. Of their 55 forms, 51 kept their energy within 0.05 eV. The other four differed by 0.3 to 0.5 eV (20 to 35% of r²SCAN's mean gap), two each way, so a search can miss a lower form. In cells four times as large, relaxed again in r²SCAN at the lower cutoff and with no new search, 55 formation energies moved by 0.13 eV, and 39 levels by 0.12 (root mean squares; both about 9% of that gap). Those of charged added O, of two holes and of two trapped electrons moved by up to 0.5. At the same structures, 16 r²SCAN levels differed in VASP by 0.04 eV, and 47 formation energies by 0.08 (root mean squares; 3 and 6% of that gap). From each method's conduction edge, 27 two-electron levels of added O, and of N, F or Cl in an O's place, lay on average 0.60 eV higher in r²SCAN than in the RPA with G₀W₀'s edge, and 0.42 higher in HSE06 (20 and 14% of G₀W₀'s gap). DD-PBE0's and HISS's differed from the RPA's by 2 and 4% of it (root mean squares). No energy or level of this defect in an amorphous film was compared with a measurement, so those and their trends with composition are unchecked. In crystals, the enthalpies of making Zn₃N₂, GaN and InN from their metals' oxides and N₂, with O₂ given off, were compared with measured ones, at 298 K and with r²SCAN's harmonic modes. HSE06's were 8% too low (0.39 eV for each N; a root mean square), which misses our bar of 0.2 eV, DD-PBE0's 8%, r²SCAN's 6% and HISS's 3%. HSE06's changes between metals were off by 22% of the measured changes, within our bar of 50%. In crystalline ZnO, the (0/−1) level's depth under the conduction edge was compared with a measured optical threshold. HSE06's was 45% too shallow (0.95 eV), which misses our bar of 0.3 eV, r²SCAN's 72%, DD-PBE0's 30% and HISS's 27%, though a threshold can overstate a level's depth. There HSE06 puts most of the neutral form's hole on N, as is observed. The level's change between oxides is unchecked. HSE06's gap of amorphous InGaZnO₄ is 21% under measured ones, and DD-PBE0's and HISS's are 8 to 9% over."], "members": [{"member": "cell 1, site 134 (In3Zn)", "r²SCAN": -0.69, "HSE06": -0.86, "DD-PBE0": -1.31, "HISS": -1.5, "HSE06, relaxed": -0.91}, {"member": "cell 1, site 137 (InGa2)", "note": "Its defect led to a lower form of the cell.", "r²SCAN": -0.69, "HSE06": -0.83, "DD-PBE0": -1.31, "HISS": -1.62}, {"member": "cell 2, site 108 (In3)", "r²SCAN": -1.07, "HSE06": -1.04, "DD-PBE0": -1.45, "HISS": -1.5, "HSE06, relaxed": -1.05}, {"member": "cell 2, site 91 (In3)", "r²SCAN": -0.56, "HSE06": -0.5, "DD-PBE0": -0.91, "HISS": -0.92}, {"member": "cell 3, site 73 (In2GaZn)", "r²SCAN": -0.9, "HSE06": -0.84, "DD-PBE0": -1.26, "HISS": -1.24, "HSE06, relaxed": -0.86}, {"member": "cell 3, site 80 (InGa2)", "note": "Its defect led to a lower form of the cell.", "r²SCAN": -0.4, "HSE06": -0.59, "DD-PBE0": -1.07, "HISS": -1.32, "HSE06, relaxed": -0.58}, {"member": "cell 4, site 126 (In2Ga)", "r²SCAN": -1.05, "HSE06": -1.1, "DD-PBE0": -1.58, "HISS": -1.77, "HSE06, relaxed": -1.12}, {"member": "cell 4, site 80 (In2Ga)", "r²SCAN": -1.51, "HSE06": -1.71, "DD-PBE0": -2.21, "HISS": -2.48, "HSE06, relaxed": -1.72}, {"member": "cell 5, site 118 (Ga2Zn)", "r²SCAN": -0.93, "HSE06": -0.95, "DD-PBE0": -1.39, "HISS": -1.48, "HSE06, relaxed": -0.97}, {"member": "cell 5, site 70 (InGaZn)", "r²SCAN": -0.89, "HSE06": -0.92, "DD-PBE0": -1.36, "HISS": -1.54, "HSE06, relaxed": -0.96}, {"member": "cell 6, site 159 (In2Ga)", "r²SCAN": 0.04, "HSE06": -0.01, "DD-PBE0": -0.44, "HISS": -0.48, "HSE06, relaxed": -0.05}, {"member": "cell 6, site 84 (InGa2)", "r²SCAN": -0.71, "HSE06": -0.89, "DD-PBE0": -1.35, "HISS": -1.56, "HSE06, relaxed": -0.92}, {"member": "cell 7, site 144 (In4)", "r²SCAN": -0.84, "HSE06": -0.93, "DD-PBE0": -1.37, "HISS": -1.52, "HSE06, relaxed": -0.97}, {"member": "cell 7, site 162 (InGa2)", "r²SCAN": -1.14, "HSE06": -1.28, "DD-PBE0": -1.75, "HISS": -2.0, "HSE06, relaxed": -1.29}, {"member": "cell 8, site 164 (InGaZn)", "note": "Its charges' forms lie 2.8 Å apart.", "r²SCAN": -0.82, "HSE06": -0.85, "DD-PBE0": -1.27, "HISS": -1.34, "HSE06, relaxed": -0.88}, {"member": "cell 8, site 84 (In3Zn)", "r²SCAN": -0.47, "HSE06": -0.51, "DD-PBE0": -0.95, "HISS": -1.04, "HSE06, relaxed": -0.53}], "agreement": {"margin": 0.05, "all methods": {"on_each_member's_sign": {"agree": 15, "disagree": 0, "too_close_to_tell": 1}, "on_each_pair's_order": {"agree": 82, "disagree": 19, "too_close_to_tell": 19}}, "HSE06 against r²SCAN": {"on_each_member's_sign": {"agree": 15, "disagree": 0, "too_close_to_tell": 1}, "on_each_pair's_order": {"agree": 97, "disagree": 3, "too_close_to_tell": 20}, "mean_difference": -0.0738, "mean_absolute_difference_as_percent_of_the_mean_size": 11.6, "mean_absolute_difference_in_changes_between_members_as_percent_of_their_mean_size": 26.0}, "DD-PBE0 against r²SCAN": {"on_each_member's_sign": {"agree": 15, "disagree": 0, "too_close_to_tell": 1}, "on_each_pair's_order": {"agree": 94, "disagree": 5, "too_close_to_tell": 21}, "mean_difference": -0.522, "mean_absolute_difference_as_percent_of_the_mean_size": 65.7, "mean_absolute_difference_in_changes_between_members_as_percent_of_their_mean_size": 33.3}, "HISS against r²SCAN": {"on_each_member's_sign": {"agree": 15, "disagree": 0, "too_close_to_tell": 1}, "on_each_pair's_order": {"agree": 82, "disagree": 18, "too_close_to_tell": 20}, "mean_difference": -0.667, "mean_absolute_difference_as_percent_of_the_mean_size": 84.0, "mean_absolute_difference_in_changes_between_members_as_percent_of_their_mean_size": 62.3}, "HSE06, relaxed against r²SCAN": {"on_each_member's_sign": {"agree": 13, "disagree": 0, "too_close_to_tell": 1}, "on_each_pair's_order": {"agree": 72, "disagree": 2, "too_close_to_tell": 17}, "mean_difference": -0.102, "mean_absolute_difference_as_percent_of_the_mean_size": 13.5, "mean_absolute_difference_in_changes_between_members_as_percent_of_their_mean_size": 23.8}}}, {"quantity": "the level (0/−1) from the conduction edge, in eV", "methods_and_checks": ["Plane-wave PAW DFT in our DFT code, in periodic amorphous cells of about 72 metal atoms that a learned potential quenched and r²SCAN relaxed. r²SCAN found the structures, and the hybrids are single points there. DD-PBE0 has 1/ε∞ of exact exchange, and HISS is a double range-separated hybrid. Each site is an O that was chosen at random, apart from its cell's others. \"HSE06, relaxed\" is no single point, but has each structure converged again in HSE06. At each charge DFT relaxed starting structures about the site. Where a first round of those gave a form of the wanted sort, with an even number of electrons, a learned potential proposed more. The lowest form of that sort was taken, which needn't be the lowest in the cell. Where hops were searched, it then settled, step by step, into any lower minimum that it reaches with its charge kept, either over less than 0.2 eV or, if that minimum is no hop away, by a way no higher than its lowest hop. The film wasn't annealed about it. At −1 it's the ion N³⁻ at the chosen O's site, or within 2.5 Å of it. At 0 that N has one hole, and at +1 it's bonded to a neighbouring O, wherever the two then lie. A lone N with two holes, or one that is bonded to several O, wasn't searched. A single hole counts as trapped if two atoms have at least 0.45 of its spin in r²SCAN, by Hirshfeld's moments. r²SCAN tends to spread a hole, and to distort the film too little about it. It may find none where a hybrid would, and the hybrids' single points may bind one too weakly. That, or a missed form, would make the correlation energy U too low. A formation energy has the Fermi level at the same method's conduction edge, counts N from ½N₂ and O from ½O₂ at rest, and has Kumagai and Oba's correction for a charge's images. A level (q/q′) is the Fermi level at which those charges' lowest forms tie. Unless they say otherwise, levels are counted from the same method's conduction edge in the perfect cell, with its atoms at rest, so a positive one is in the band. The valence edge is that cell's highest filled level, and a level under it means that the holes would rather be in the band. Two charges' forms may lie at different places, and what is calculated from both then includes the energy of that move. A site that has no such form, as one that traps nothing, has no value. At 30 sites of ten such defects in three compositions, r²SCAN's search was repeated with up to twice the starts and other random shakes. Of their 55 forms, 51 kept their energy within 0.05 eV. The other four differed by 0.3 to 0.5 eV (20 to 35% of r²SCAN's mean gap), two each way, so a search can miss a lower form. In cells four times as large, relaxed again in r²SCAN at the lower cutoff and with no new search, 55 formation energies moved by 0.13 eV, and 39 levels by 0.12 (root mean squares; both about 9% of that gap). Those of charged added O, of two holes and of two trapped electrons moved by up to 0.5. At the same structures, 16 r²SCAN levels differed in VASP by 0.04 eV, and 47 formation energies by 0.08 (root mean squares; 3 and 6% of that gap). From each method's conduction edge, 27 two-electron levels of added O, and of N, F or Cl in an O's place, lay on average 0.60 eV higher in r²SCAN than in the RPA with G₀W₀'s edge, and 0.42 higher in HSE06 (20 and 14% of G₀W₀'s gap). DD-PBE0's and HISS's differed from the RPA's by 2 and 4% of it (root mean squares). No energy or level of this defect in an amorphous film was compared with a measurement, so those and their trends with composition are unchecked. In crystals, the enthalpies of making Zn₃N₂, GaN and InN from their metals' oxides and N₂, with O₂ given off, were compared with measured ones, at 298 K and with r²SCAN's harmonic modes. HSE06's were 8% too low (0.39 eV for each N; a root mean square), which misses our bar of 0.2 eV, DD-PBE0's 8%, r²SCAN's 6% and HISS's 3%. HSE06's changes between metals were off by 22% of the measured changes, within our bar of 50%. In crystalline ZnO, the (0/−1) level's depth under the conduction edge was compared with a measured optical threshold. HSE06's was 45% too shallow (0.95 eV), which misses our bar of 0.3 eV, r²SCAN's 72%, DD-PBE0's 30% and HISS's 27%, though a threshold can overstate a level's depth. There HSE06 puts most of the neutral form's hole on N, as is observed. The level's change between oxides is unchecked. HSE06's gap of amorphous InGaZnO₄ is 21% under measured ones, and DD-PBE0's and HISS's are 8 to 9% over."], "members": [{"member": "cell 1, site 134 (In3Zn)", "r²SCAN": -0.38, "HSE06": -0.58, "DD-PBE0": -0.95, "HISS": -0.71}, {"member": "cell 1, site 137 (InGa2)", "note": "Its defect led to a lower form of the cell.", "r²SCAN": -0.72, "HSE06": -1.02, "DD-PBE0": -1.41, "HISS": -1.29, "HSE06, relaxed": -1.05}, {"member": "cell 2, site 108 (In3)", "r²SCAN": -0.81, "HSE06": -1.11, "DD-PBE0": -1.5, "HISS": -1.39, "HSE06, relaxed": -1.14}, {"member": "cell 2, site 91 (In3)", "r²SCAN": -0.57, "HSE06": -0.8, "DD-PBE0": -1.17, "HISS": -0.96}, {"member": "cell 3, site 73 (In2GaZn)", "r²SCAN": -0.44, "HSE06": -0.76, "DD-PBE0": -1.16, "HISS": -1.06, "HSE06, relaxed": -0.79}, {"member": "cell 3, site 80 (InGa2)", "note": "Its defect led to a lower form of the cell.", "r²SCAN": -0.27, "HSE06": -0.54, "DD-PBE0": -0.93, "HISS": -0.79, "HSE06, relaxed": -0.59}, {"member": "cell 4, site 126 (In2Ga)", "r²SCAN": -0.51, "HSE06": -0.76, "DD-PBE0": -1.14, "HISS": -0.93, "HSE06, relaxed": -0.8}, {"member": "cell 4, site 80 (In2Ga)", "r²SCAN": -0.25, "HSE06": -0.51, "DD-PBE0": -0.89, "HISS": -0.7, "HSE06, relaxed": -0.55}, {"member": "cell 5, site 118 (Ga2Zn)", "r²SCAN": 0.2, "HSE06": -0.11, "DD-PBE0": -0.48, "HISS": -0.23, "HSE06, relaxed": -0.17}, {"member": "cell 5, site 70 (InGaZn)", "r²SCAN": -0.03, "HSE06": -0.33, "DD-PBE0": -0.71, "HISS": -0.55, "HSE06, relaxed": -0.37}, {"member": "cell 6, site 159 (In2Ga)", "r²SCAN": -0.82, "HSE06": -1.15, "DD-PBE0": -1.53, "HISS": -1.36, "HSE06, relaxed": -1.2}, {"member": "cell 6, site 84 (InGa2)", "r²SCAN": -0.41, "HSE06": -0.74, "DD-PBE0": -1.13, "HISS": -0.99, "HSE06, relaxed": -0.79}, {"member": "cell 7, site 144 (In4)", "r²SCAN": -0.97, "HSE06": -1.28, "DD-PBE0": -1.67, "HISS": -1.59, "HSE06, relaxed": -1.31}, {"member": "cell 7, site 162 (InGa2)", "r²SCAN": -0.28, "HSE06": -0.59, "DD-PBE0": -0.98, "HISS": -0.84, "HSE06, relaxed": -0.63}, {"member": "cell 8, site 164 (InGaZn)", "r²SCAN": -0.41, "HSE06": -0.73, "DD-PBE0": -1.12, "HISS": -1.01, "HSE06, relaxed": -0.77}, {"member": "cell 8, site 84 (In3Zn)", "r²SCAN": -0.85, "HSE06": -1.14, "DD-PBE0": -1.53, "HISS": -1.38, "HSE06, relaxed": -1.16}], "agreement": {"margin": 0.05, "all methods": {"on_each_member's_sign": {"agree": 14, "disagree": 1, "too_close_to_tell": 1}, "on_each_pair's_order": {"agree": 99, "disagree": 6, "too_close_to_tell": 15}}, "HSE06 against r²SCAN": {"on_each_member's_sign": {"agree": 14, "disagree": 1, "too_close_to_tell": 1}, "on_each_pair's_order": {"agree": 102, "disagree": 0, "too_close_to_tell": 18}, "mean_difference": -0.289, "mean_absolute_difference_as_percent_of_the_mean_size": 58.5, "mean_absolute_difference_in_changes_between_members_as_percent_of_their_mean_size": 11.4}, "DD-PBE0 against r²SCAN": {"on_each_member's_sign": {"agree": 14, "disagree": 1, "too_close_to_tell": 1}, "on_each_pair's_order": {"agree": 100, "disagree": 0, "too_close_to_tell": 20}, "mean_difference": -0.674, "mean_absolute_difference_as_percent_of_the_mean_size": 136.1, "mean_absolute_difference_in_changes_between_members_as_percent_of_their_mean_size": 13.1}, "HISS against r²SCAN": {"on_each_member's_sign": {"agree": 14, "disagree": 1, "too_close_to_tell": 1}, "on_each_pair's_order": {"agree": 99, "disagree": 6, "too_close_to_tell": 15}, "mean_difference": -0.516, "mean_absolute_difference_as_percent_of_the_mean_size": 104.3, "mean_absolute_difference_in_changes_between_members_as_percent_of_their_mean_size": 27.4}, "HSE06, relaxed against r²SCAN": {"on_each_member's_sign": {"agree": 12, "disagree": 1, "too_close_to_tell": 1}, "on_each_pair's_order": {"agree": 79, "disagree": 0, "too_close_to_tell": 12}, "mean_difference": -0.339, "mean_absolute_difference_as_percent_of_the_mean_size": 68.1, "mean_absolute_difference_in_changes_between_members_as_percent_of_their_mean_size": 8.5}}}, {"quantity": "the level (+1/−1) over the valence edge, in eV", "methods_and_checks": ["Plane-wave PAW DFT in our DFT code, in periodic amorphous cells of about 72 metal atoms that a learned potential quenched and r²SCAN relaxed. r²SCAN found the structures, and the hybrids are single points there. DD-PBE0 has 1/ε∞ of exact exchange, and HISS is a double range-separated hybrid. Each site is an O that was chosen at random, apart from its cell's others. \"HSE06, relaxed\" is no single point, but has each structure converged again in HSE06. At each charge DFT relaxed starting structures about the site. Where a first round of those gave a form of the wanted sort, with an even number of electrons, a learned potential proposed more. The lowest form of that sort was taken, which needn't be the lowest in the cell. Where hops were searched, it then settled, step by step, into any lower minimum that it reaches with its charge kept, either over less than 0.2 eV or, if that minimum is no hop away, by a way no higher than its lowest hop. The film wasn't annealed about it. At −1 it's the ion N³⁻ at the chosen O's site, or within 2.5 Å of it. At 0 that N has one hole, and at +1 it's bonded to a neighbouring O, wherever the two then lie. A lone N with two holes, or one that is bonded to several O, wasn't searched. A single hole counts as trapped if two atoms have at least 0.45 of its spin in r²SCAN, by Hirshfeld's moments. r²SCAN tends to spread a hole, and to distort the film too little about it. It may find none where a hybrid would, and the hybrids' single points may bind one too weakly. That, or a missed form, would make the correlation energy U too low. A formation energy has the Fermi level at the same method's conduction edge, counts N from ½N₂ and O from ½O₂ at rest, and has Kumagai and Oba's correction for a charge's images. A level (q/q′) is the Fermi level at which those charges' lowest forms tie. Unless they say otherwise, levels are counted from the same method's conduction edge in the perfect cell, with its atoms at rest, so a positive one is in the band. The valence edge is that cell's highest filled level, and a level under it means that the holes would rather be in the band. Two charges' forms may lie at different places, and what is calculated from both then includes the energy of that move. A site that has no such form, as one that traps nothing, has no value. At 30 sites of ten such defects in three compositions, r²SCAN's search was repeated with up to twice the starts and other random shakes. Of their 55 forms, 51 kept their energy within 0.05 eV. The other four differed by 0.3 to 0.5 eV (20 to 35% of r²SCAN's mean gap), two each way, so a search can miss a lower form. In cells four times as large, relaxed again in r²SCAN at the lower cutoff and with no new search, 55 formation energies moved by 0.13 eV, and 39 levels by 0.12 (root mean squares; both about 9% of that gap). Those of charged added O, of two holes and of two trapped electrons moved by up to 0.5. At the same structures, 16 r²SCAN levels differed in VASP by 0.04 eV, and 47 formation energies by 0.08 (root mean squares; 3 and 6% of that gap). From each method's conduction edge, 27 two-electron levels of added O, and of N, F or Cl in an O's place, lay on average 0.60 eV higher in r²SCAN than in the RPA with G₀W₀'s edge, and 0.42 higher in HSE06 (20 and 14% of G₀W₀'s gap). DD-PBE0's and HISS's differed from the RPA's by 2 and 4% of it (root mean squares). No energy or level of this defect in an amorphous film was compared with a measurement, so those and their trends with composition are unchecked. In crystals, the enthalpies of making Zn₃N₂, GaN and InN from their metals' oxides and N₂, with O₂ given off, were compared with measured ones, at 298 K and with r²SCAN's harmonic modes. HSE06's were 8% too low (0.39 eV for each N; a root mean square), which misses our bar of 0.2 eV, DD-PBE0's 8%, r²SCAN's 6% and HISS's 3%. HSE06's changes between metals were off by 22% of the measured changes, within our bar of 50%. In crystalline ZnO, the (0/−1) level's depth under the conduction edge was compared with a measured optical threshold. HSE06's was 45% too shallow (0.95 eV), which misses our bar of 0.3 eV, r²SCAN's 72%, DD-PBE0's 30% and HISS's 27%, though a threshold can overstate a level's depth. There HSE06 puts most of the neutral form's hole on N, as is observed. The level's change between oxides is unchecked. HSE06's gap of amorphous InGaZnO₄ is 21% under measured ones, and DD-PBE0's and HISS's are 8 to 9% over."], "members": [{"member": "cell 1, site 134 (In3Zn)", "r²SCAN": 0.95, "HSE06": 1.87, "DD-PBE0": 2.43, "HISS": 2.42}, {"member": "cell 1, site 137 (InGa2)", "note": "Its defect led to a lower form of the cell.", "r²SCAN": 0.68, "HSE06": 1.55, "DD-PBE0": 2.09, "HISS": 1.98}, {"member": "cell 2, site 108 (In3)", "r²SCAN": 0.37, "HSE06": 1.31, "DD-PBE0": 1.88, "HISS": 1.9, "HSE06, relaxed": 1.38}, {"member": "cell 2, site 91 (In3)", "r²SCAN": 0.74, "HSE06": 1.73, "DD-PBE0": 2.32, "HISS": 2.4, "HSE06, relaxed": 1.79}, {"member": "cell 3, site 73 (In2GaZn)", "r²SCAN": 0.69, "HSE06": 1.69, "DD-PBE0": 2.25, "HISS": 2.27, "HSE06, relaxed": 1.68}, {"member": "cell 3, site 80 (InGa2)", "note": "Its defect led to a lower form of the cell.", "r²SCAN": 0.96, "HSE06": 1.88, "DD-PBE0": 2.42, "HISS": 2.32, "HSE06, relaxed": 1.92}, {"member": "cell 4, site 126 (In2Ga)", "r²SCAN": 0.83, "HSE06": 1.8, "DD-PBE0": 2.35, "HISS": 2.3, "HSE06, relaxed": 1.83}, {"member": "cell 4, site 80 (In2Ga)", "r²SCAN": 0.73, "HSE06": 1.62, "DD-PBE0": 2.15, "HISS": 2.06, "HSE06, relaxed": 1.66}, {"member": "cell 5, site 118 (Ga2Zn)", "r²SCAN": 0.98, "HSE06": 1.94, "DD-PBE0": 2.51, "HISS": 2.54, "HSE06, relaxed": 1.94}, {"member": "cell 5, site 70 (InGaZn)", "r²SCAN": 0.88, "HSE06": 1.84, "DD-PBE0": 2.4, "HISS": 2.35, "HSE06, relaxed": 1.85}, {"member": "cell 6, site 159 (In2Ga)", "r²SCAN": 1.09, "HSE06": 2.03, "DD-PBE0": 2.58, "HISS": 2.59, "HSE06, relaxed": 2.04}, {"member": "cell 6, site 84 (InGa2)", "r²SCAN": 0.91, "HSE06": 1.79, "DD-PBE0": 2.33, "HISS": 2.24, "HSE06, relaxed": 1.81}, {"member": "cell 7, site 144 (In4)", "r²SCAN": 0.37, "HSE06": 1.29, "DD-PBE0": 1.85, "HISS": 1.79, "HSE06, relaxed": 1.28}, {"member": "cell 7, site 162 (InGa2)", "r²SCAN": 0.56, "HSE06": 1.46, "DD-PBE0": 2.01, "HISS": 1.92, "HSE06, relaxed": 1.45}, {"member": "cell 8, site 164 (InGaZn)", "note": "Its charges' forms lie 2.9 Å apart.", "r²SCAN": 0.66, "HSE06": 1.62, "DD-PBE0": 2.19, "HISS": 2.15, "HSE06, relaxed": 1.63}, {"member": "cell 8, site 84 (In3Zn)", "r²SCAN": 0.61, "HSE06": 1.59, "DD-PBE0": 2.15, "HISS": 2.12, "HSE06, relaxed": 1.61}], "agreement": {"margin": 0.05, "all methods": {"on_each_member's_sign": {"agree": 16, "disagree": 0}, "on_each_pair's_order": {"agree": 86, "disagree": 7, "too_close_to_tell": 27}}, "HSE06 against r²SCAN": {"on_each_member's_sign": {"agree": 16, "disagree": 0}, "on_each_pair's_order": {"agree": 97, "disagree": 0, "too_close_to_tell": 23}, "mean_difference": 0.938, "mean_absolute_difference_as_percent_of_the_mean_size": 124.9, "mean_absolute_difference_in_changes_between_members_as_percent_of_their_mean_size": 19.1}, "DD-PBE0 against r²SCAN": {"on_each_member's_sign": {"agree": 16, "disagree": 0}, "on_each_pair's_order": {"agree": 95, "disagree": 1, "too_close_to_tell": 24}, "mean_difference": 1.49, "mean_absolute_difference_as_percent_of_the_mean_size": 199.0, "mean_absolute_difference_in_changes_between_members_as_percent_of_their_mean_size": 24.7}, "HISS against r²SCAN": {"on_each_member's_sign": {"agree": 16, "disagree": 0}, "on_each_pair's_order": {"agree": 87, "disagree": 7, "too_close_to_tell": 26}, "mean_difference": 1.46, "mean_absolute_difference_as_percent_of_the_mean_size": 194.3, "mean_absolute_difference_in_changes_between_members_as_percent_of_their_mean_size": 48.4}, "HSE06, relaxed against r²SCAN": {"on_each_member's_sign": {"agree": 14, "disagree": 0}, "on_each_pair's_order": {"agree": 75, "disagree": 0, "too_close_to_tell": 16}, "mean_difference": 0.964, "mean_absolute_difference_as_percent_of_the_mean_size": 130.0, "mean_absolute_difference_in_changes_between_members_as_percent_of_their_mean_size": 20.7}}}, {"quantity": "the level (+1/0) over the valence edge, in eV", "methods_and_checks": ["Plane-wave PAW DFT in our DFT code, in periodic amorphous cells of about 72 metal atoms that a learned potential quenched and r²SCAN relaxed. r²SCAN found the structures, and the hybrids are single points there. DD-PBE0 has 1/ε∞ of exact exchange, and HISS is a double range-separated hybrid. Each site is an O that was chosen at random, apart from its cell's others. \"HSE06, relaxed\" is no single point, but has each structure converged again in HSE06. At each charge DFT relaxed starting structures about the site. Where a first round of those gave a form of the wanted sort, with an even number of electrons, a learned potential proposed more. The lowest form of that sort was taken, which needn't be the lowest in the cell. Where hops were searched, it then settled, step by step, into any lower minimum that it reaches with its charge kept, either over less than 0.2 eV or, if that minimum is no hop away, by a way no higher than its lowest hop. The film wasn't annealed about it. At −1 it's the ion N³⁻ at the chosen O's site, or within 2.5 Å of it. At 0 that N has one hole, and at +1 it's bonded to a neighbouring O, wherever the two then lie. A lone N with two holes, or one that is bonded to several O, wasn't searched. A single hole counts as trapped if two atoms have at least 0.45 of its spin in r²SCAN, by Hirshfeld's moments. r²SCAN tends to spread a hole, and to distort the film too little about it. It may find none where a hybrid would, and the hybrids' single points may bind one too weakly. That, or a missed form, would make the correlation energy U too low. A formation energy has the Fermi level at the same method's conduction edge, counts N from ½N₂ and O from ½O₂ at rest, and has Kumagai and Oba's correction for a charge's images. A level (q/q′) is the Fermi level at which those charges' lowest forms tie. Unless they say otherwise, levels are counted from the same method's conduction edge in the perfect cell, with its atoms at rest, so a positive one is in the band. The valence edge is that cell's highest filled level, and a level under it means that the holes would rather be in the band. Two charges' forms may lie at different places, and what is calculated from both then includes the energy of that move. A site that has no such form, as one that traps nothing, has no value. At 30 sites of ten such defects in three compositions, r²SCAN's search was repeated with up to twice the starts and other random shakes. Of their 55 forms, 51 kept their energy within 0.05 eV. The other four differed by 0.3 to 0.5 eV (20 to 35% of r²SCAN's mean gap), two each way, so a search can miss a lower form. In cells four times as large, relaxed again in r²SCAN at the lower cutoff and with no new search, 55 formation energies moved by 0.13 eV, and 39 levels by 0.12 (root mean squares; both about 9% of that gap). Those of charged added O, of two holes and of two trapped electrons moved by up to 0.5. At the same structures, 16 r²SCAN levels differed in VASP by 0.04 eV, and 47 formation energies by 0.08 (root mean squares; 3 and 6% of that gap). From each method's conduction edge, 27 two-electron levels of added O, and of N, F or Cl in an O's place, lay on average 0.60 eV higher in r²SCAN than in the RPA with G₀W₀'s edge, and 0.42 higher in HSE06 (20 and 14% of G₀W₀'s gap). DD-PBE0's and HISS's differed from the RPA's by 2 and 4% of it (root mean squares). No energy or level of this defect in an amorphous film was compared with a measurement, so those and their trends with composition are unchecked. In crystals, the enthalpies of making Zn₃N₂, GaN and InN from their metals' oxides and N₂, with O₂ given off, were compared with measured ones, at 298 K and with r²SCAN's harmonic modes. HSE06's were 8% too low (0.39 eV for each N; a root mean square), which misses our bar of 0.2 eV, DD-PBE0's 8%, r²SCAN's 6% and HISS's 3%. HSE06's changes between metals were off by 22% of the measured changes, within our bar of 50%. In crystalline ZnO, the (0/−1) level's depth under the conduction edge was compared with a measured optical threshold. HSE06's was 45% too shallow (0.95 eV), which misses our bar of 0.3 eV, r²SCAN's 72%, DD-PBE0's 30% and HISS's 27%, though a threshold can overstate a level's depth. There HSE06 puts most of the neutral form's hole on N, as is observed. The level's change between oxides is unchecked. HSE06's gap of amorphous InGaZnO₄ is 21% under measured ones, and DD-PBE0's and HISS's are 8 to 9% over."], "members": [{"member": "cell 1, site 134 (In3Zn)", "r²SCAN": 0.79, "HSE06": 1.73, "DD-PBE0": 2.25, "HISS": 2.03, "HSE06, relaxed": 1.74}, {"member": "cell 1, site 137 (InGa2)", "note": "Its defect led to a lower form of the cell.", "r²SCAN": 0.7, "HSE06": 1.64, "DD-PBE0": 2.13, "HISS": 1.81}, {"member": "cell 2, site 108 (In3)", "r²SCAN": 0.24, "HSE06": 1.35, "DD-PBE0": 1.91, "HISS": 1.84, "HSE06, relaxed": 1.43}, {"member": "cell 2, site 91 (In3)", "r²SCAN": 0.74, "HSE06": 1.89, "DD-PBE0": 2.44, "HISS": 2.42}, {"member": "cell 3, site 73 (In2GaZn)", "r²SCAN": 0.46, "HSE06": 1.65, "DD-PBE0": 2.2, "HISS": 2.18, "HSE06, relaxed": 1.65}, {"member": "cell 3, site 80 (InGa2)", "note": "Its defect led to a lower form of the cell.", "r²SCAN": 0.89, "HSE06": 1.86, "DD-PBE0": 2.35, "HISS": 2.06, "HSE06, relaxed": 1.92}, {"member": "cell 4, site 126 (In2Ga)", "r²SCAN": 0.56, "HSE06": 1.63, "DD-PBE0": 2.13, "HISS": 1.88, "HSE06, relaxed": 1.67}, {"member": "cell 4, site 80 (In2Ga)", "r²SCAN": 0.1, "HSE06": 1.02, "DD-PBE0": 1.49, "HISS": 1.17, "HSE06, relaxed": 1.07}, {"member": "cell 5, site 118 (Ga2Zn)", "r²SCAN": 0.41, "HSE06": 1.52, "DD-PBE0": 2.05, "HISS": 1.92, "HSE06, relaxed": 1.54}, {"member": "cell 5, site 70 (InGaZn)", "r²SCAN": 0.45, "HSE06": 1.54, "DD-PBE0": 2.07, "HISS": 1.85, "HSE06, relaxed": 1.55}, {"member": "cell 6, site 159 (In2Ga)", "r²SCAN": 1.52, "HSE06": 2.6, "DD-PBE0": 3.13, "HISS": 3.03, "HSE06, relaxed": 2.62}, {"member": "cell 6, site 84 (InGa2)", "r²SCAN": 0.76, "HSE06": 1.71, "DD-PBE0": 2.22, "HISS": 1.95, "HSE06, relaxed": 1.75}, {"member": "cell 7, site 144 (In4)", "r²SCAN": 0.43, "HSE06": 1.47, "DD-PBE0": 2.0, "HISS": 1.82, "HSE06, relaxed": 1.45}, {"member": "cell 7, site 162 (InGa2)", "r²SCAN": 0.13, "HSE06": 1.12, "DD-PBE0": 1.62, "HISS": 1.34, "HSE06, relaxed": 1.12}, {"member": "cell 8, site 164 (InGaZn)", "note": "Its charges' forms lie 2.8 Å apart.", "r²SCAN": 0.46, "HSE06": 1.57, "DD-PBE0": 2.12, "HISS": 1.99, "HSE06, relaxed": 1.58}, {"member": "cell 8, site 84 (In3Zn)", "r²SCAN": 0.8, "HSE06": 1.91, "DD-PBE0": 2.44, "HISS": 2.29, "HSE06, relaxed": 1.93}], "agreement": {"margin": 0.05, "all methods": {"on_each_member's_sign": {"agree": 16, "disagree": 0}, "on_each_pair's_order": {"agree": 79, "disagree": 12, "too_close_to_tell": 29}}, "HSE06 against r²SCAN": {"on_each_member's_sign": {"agree": 16, "disagree": 0}, "on_each_pair's_order": {"agree": 97, "disagree": 0, "too_close_to_tell": 23}, "mean_difference": 1.05, "mean_absolute_difference_as_percent_of_the_mean_size": 177.6, "mean_absolute_difference_in_changes_between_members_as_percent_of_their_mean_size": 26.1}, "DD-PBE0 against r²SCAN": {"on_each_member's_sign": {"agree": 16, "disagree": 0}, "on_each_pair's_order": {"agree": 93, "disagree": 4, "too_close_to_tell": 23}, "mean_difference": 1.57, "mean_absolute_difference_as_percent_of_the_mean_size": 266.0, "mean_absolute_difference_in_changes_between_members_as_percent_of_their_mean_size": 33.2}, "HISS against r²SCAN": {"on_each_member's_sign": {"agree": 16, "disagree": 0}, "on_each_pair's_order": {"agree": 79, "disagree": 12, "too_close_to_tell": 29}, "mean_difference": 1.38, "mean_absolute_difference_as_percent_of_the_mean_size": 234.5, "mean_absolute_difference_in_changes_between_members_as_percent_of_their_mean_size": 63.8}, "HSE06, relaxed against r²SCAN": {"on_each_member's_sign": {"agree": 14, "disagree": 0}, "on_each_pair's_order": {"agree": 74, "disagree": 0, "too_close_to_tell": 17}, "mean_difference": 1.07, "mean_absolute_difference_as_percent_of_the_mean_size": 187.8, "mean_absolute_difference_in_changes_between_members_as_percent_of_their_mean_size": 23.3}}}, {"quantity": "the level (0/−1) over the valence edge, in eV", "methods_and_checks": ["Plane-wave PAW DFT in our DFT code, in periodic amorphous cells of about 72 metal atoms that a learned potential quenched and r²SCAN relaxed. r²SCAN found the structures, and the hybrids are single points there. DD-PBE0 has 1/ε∞ of exact exchange, and HISS is a double range-separated hybrid. Each site is an O that was chosen at random, apart from its cell's others. \"HSE06, relaxed\" is no single point, but has each structure converged again in HSE06. At each charge DFT relaxed starting structures about the site. Where a first round of those gave a form of the wanted sort, with an even number of electrons, a learned potential proposed more. The lowest form of that sort was taken, which needn't be the lowest in the cell. Where hops were searched, it then settled, step by step, into any lower minimum that it reaches with its charge kept, either over less than 0.2 eV or, if that minimum is no hop away, by a way no higher than its lowest hop. The film wasn't annealed about it. At −1 it's the ion N³⁻ at the chosen O's site, or within 2.5 Å of it. At 0 that N has one hole, and at +1 it's bonded to a neighbouring O, wherever the two then lie. A lone N with two holes, or one that is bonded to several O, wasn't searched. A single hole counts as trapped if two atoms have at least 0.45 of its spin in r²SCAN, by Hirshfeld's moments. r²SCAN tends to spread a hole, and to distort the film too little about it. It may find none where a hybrid would, and the hybrids' single points may bind one too weakly. That, or a missed form, would make the correlation energy U too low. A formation energy has the Fermi level at the same method's conduction edge, counts N from ½N₂ and O from ½O₂ at rest, and has Kumagai and Oba's correction for a charge's images. A level (q/q′) is the Fermi level at which those charges' lowest forms tie. Unless they say otherwise, levels are counted from the same method's conduction edge in the perfect cell, with its atoms at rest, so a positive one is in the band. The valence edge is that cell's highest filled level, and a level under it means that the holes would rather be in the band. Two charges' forms may lie at different places, and what is calculated from both then includes the energy of that move. A site that has no such form, as one that traps nothing, has no value. At 30 sites of ten such defects in three compositions, r²SCAN's search was repeated with up to twice the starts and other random shakes. Of their 55 forms, 51 kept their energy within 0.05 eV. The other four differed by 0.3 to 0.5 eV (20 to 35% of r²SCAN's mean gap), two each way, so a search can miss a lower form. In cells four times as large, relaxed again in r²SCAN at the lower cutoff and with no new search, 55 formation energies moved by 0.13 eV, and 39 levels by 0.12 (root mean squares; both about 9% of that gap). Those of charged added O, of two holes and of two trapped electrons moved by up to 0.5. At the same structures, 16 r²SCAN levels differed in VASP by 0.04 eV, and 47 formation energies by 0.08 (root mean squares; 3 and 6% of that gap). From each method's conduction edge, 27 two-electron levels of added O, and of N, F or Cl in an O's place, lay on average 0.60 eV higher in r²SCAN than in the RPA with G₀W₀'s edge, and 0.42 higher in HSE06 (20 and 14% of G₀W₀'s gap). DD-PBE0's and HISS's differed from the RPA's by 2 and 4% of it (root mean squares). No energy or level of this defect in an amorphous film was compared with a measurement, so those and their trends with composition are unchecked. In crystals, the enthalpies of making Zn₃N₂, GaN and InN from their metals' oxides and N₂, with O₂ given off, were compared with measured ones, at 298 K and with r²SCAN's harmonic modes. HSE06's were 8% too low (0.39 eV for each N; a root mean square), which misses our bar of 0.2 eV, DD-PBE0's 8%, r²SCAN's 6% and HISS's 3%. HSE06's changes between metals were off by 22% of the measured changes, within our bar of 50%. In crystalline ZnO, the (0/−1) level's depth under the conduction edge was compared with a measured optical threshold. HSE06's was 45% too shallow (0.95 eV), which misses our bar of 0.3 eV, r²SCAN's 72%, DD-PBE0's 30% and HISS's 27%, though a threshold can overstate a level's depth. There HSE06 puts most of the neutral form's hole on N, as is observed. The level's change between oxides is unchecked. HSE06's gap of amorphous InGaZnO₄ is 21% under measured ones, and DD-PBE0's and HISS's are 8 to 9% over."], "members": [{"member": "cell 1, site 134 (In3Zn)", "r²SCAN": 1.11, "HSE06": 2.0, "DD-PBE0": 2.61, "HISS": 2.82}, {"member": "cell 1, site 137 (InGa2)", "note": "Its defect led to a lower form of the cell.", "r²SCAN": 0.67, "HSE06": 1.46, "DD-PBE0": 2.04, "HISS": 2.15, "HSE06, relaxed": 1.52}, {"member": "cell 2, site 108 (In3)", "r²SCAN": 0.49, "HSE06": 1.28, "DD-PBE0": 1.86, "HISS": 1.95, "HSE06, relaxed": 1.33}, {"member": "cell 2, site 91 (In3)", "r²SCAN": 0.74, "HSE06": 1.58, "DD-PBE0": 2.19, "HISS": 2.38}, {"member": "cell 3, site 73 (In2GaZn)", "r²SCAN": 0.92, "HSE06": 1.73, "DD-PBE0": 2.3, "HISS": 2.36, "HSE06, relaxed": 1.72}, {"member": "cell 3, site 80 (InGa2)", "note": "Its defect led to a lower form of the cell.", "r²SCAN": 1.02, "HSE06": 1.9, "DD-PBE0": 2.49, "HISS": 2.58, "HSE06, relaxed": 1.91}, {"member": "cell 4, site 126 (In2Ga)", "r²SCAN": 1.1, "HSE06": 1.97, "DD-PBE0": 2.57, "HISS": 2.72, "HSE06, relaxed": 1.99}, {"member": "cell 4, site 80 (In2Ga)", "r²SCAN": 1.36, "HSE06": 2.22, "DD-PBE0": 2.81, "HISS": 2.95, "HSE06, relaxed": 2.24}, {"member": "cell 5, site 118 (Ga2Zn)", "r²SCAN": 1.54, "HSE06": 2.36, "DD-PBE0": 2.96, "HISS": 3.17, "HSE06, relaxed": 2.34}, {"member": "cell 5, site 70 (InGaZn)", "r²SCAN": 1.31, "HSE06": 2.14, "DD-PBE0": 2.73, "HISS": 2.84, "HSE06, relaxed": 2.14}, {"member": "cell 6, site 159 (In2Ga)", "r²SCAN": 0.66, "HSE06": 1.45, "DD-PBE0": 2.04, "HISS": 2.14, "HSE06, relaxed": 1.47}, {"member": "cell 6, site 84 (InGa2)", "r²SCAN": 1.07, "HSE06": 1.86, "DD-PBE0": 2.44, "HISS": 2.52, "HSE06, relaxed": 1.88}, {"member": "cell 7, site 144 (In4)", "r²SCAN": 0.3, "HSE06": 1.12, "DD-PBE0": 1.7, "HISS": 1.76, "HSE06, relaxed": 1.1}, {"member": "cell 7, site 162 (InGa2)", "r²SCAN": 0.99, "HSE06": 1.81, "DD-PBE0": 2.4, "HISS": 2.5, "HSE06, relaxed": 1.78}, {"member": "cell 8, site 164 (InGaZn)", "r²SCAN": 0.86, "HSE06": 1.68, "DD-PBE0": 2.27, "HISS": 2.32, "HSE06, relaxed": 1.69}, {"member": "cell 8, site 84 (In3Zn)", "r²SCAN": 0.43, "HSE06": 1.27, "DD-PBE0": 1.86, "HISS": 1.95, "HSE06, relaxed": 1.3}], "agreement": {"margin": 0.05, "all methods": {"on_each_member's_sign": {"agree": 16, "disagree": 0}, "on_each_pair's_order": {"agree": 107, "disagree": 1, "too_close_to_tell": 12}}, "HSE06 against r²SCAN": {"on_each_member's_sign": {"agree": 16, "disagree": 0}, "on_each_pair's_order": {"agree": 110, "disagree": 0, "too_close_to_tell": 10}, "mean_difference": 0.829, "mean_absolute_difference_as_percent_of_the_mean_size": 91.0, "mean_absolute_difference_in_changes_between_members_as_percent_of_their_mean_size": 9.2}, "DD-PBE0 against r²SCAN": {"on_each_member's_sign": {"agree": 16, "disagree": 0}, "on_each_pair's_order": {"agree": 110, "disagree": 0, "too_close_to_tell": 10}, "mean_difference": 1.42, "mean_absolute_difference_as_percent_of_the_mean_size": 155.8, "mean_absolute_difference_in_changes_between_members_as_percent_of_their_mean_size": 11.6}, "HISS against r²SCAN": {"on_each_member's_sign": {"agree": 16, "disagree": 0}, "on_each_pair's_order": {"agree": 107, "disagree": 1, "too_close_to_tell": 12}, "mean_difference": 1.53, "mean_absolute_difference_as_percent_of_the_mean_size": 168.4, "mean_absolute_difference_in_changes_between_members_as_percent_of_their_mean_size": 23.1}, "HSE06, relaxed against r²SCAN": {"on_each_member's_sign": {"agree": 14, "disagree": 0}, "on_each_pair's_order": {"agree": 84, "disagree": 0, "too_close_to_tell": 7}, "mean_difference": 0.835, "mean_absolute_difference_as_percent_of_the_mean_size": 91.9, "mean_absolute_difference_in_changes_between_members_as_percent_of_their_mean_size": 9.6}}}, {"quantity": "the correlation energy U, which is the second electron's level less the first's, in eV", "methods_and_checks": ["Plane-wave PAW DFT in our DFT code, in periodic amorphous cells of about 72 metal atoms that a learned potential quenched and r²SCAN relaxed. r²SCAN found the structures, and the hybrids are single points there. DD-PBE0 has 1/ε∞ of exact exchange, and HISS is a double range-separated hybrid. Each site is an O that was chosen at random, apart from its cell's others. \"HSE06, relaxed\" is no single point, but has each structure converged again in HSE06. At each charge DFT relaxed starting structures about the site. Where a first round of those gave a form of the wanted sort, with an even number of electrons, a learned potential proposed more. The lowest form of that sort was taken, which needn't be the lowest in the cell. Where hops were searched, it then settled, step by step, into any lower minimum that it reaches with its charge kept, either over less than 0.2 eV or, if that minimum is no hop away, by a way no higher than its lowest hop. The film wasn't annealed about it. At −1 it's the ion N³⁻ at the chosen O's site, or within 2.5 Å of it. At 0 that N has one hole, and at +1 it's bonded to a neighbouring O, wherever the two then lie. A lone N with two holes, or one that is bonded to several O, wasn't searched. A single hole counts as trapped if two atoms have at least 0.45 of its spin in r²SCAN, by Hirshfeld's moments. r²SCAN tends to spread a hole, and to distort the film too little about it. It may find none where a hybrid would, and the hybrids' single points may bind one too weakly. That, or a missed form, would make the correlation energy U too low. A formation energy has the Fermi level at the same method's conduction edge, counts N from ½N₂ and O from ½O₂ at rest, and has Kumagai and Oba's correction for a charge's images. A level (q/q′) is the Fermi level at which those charges' lowest forms tie. Unless they say otherwise, levels are counted from the same method's conduction edge in the perfect cell, with its atoms at rest, so a positive one is in the band. The valence edge is that cell's highest filled level, and a level under it means that the holes would rather be in the band. Two charges' forms may lie at different places, and what is calculated from both then includes the energy of that move. A site that has no such form, as one that traps nothing, has no value. At 30 sites of ten such defects in three compositions, r²SCAN's search was repeated with up to twice the starts and other random shakes. Of their 55 forms, 51 kept their energy within 0.05 eV. The other four differed by 0.3 to 0.5 eV (20 to 35% of r²SCAN's mean gap), two each way, so a search can miss a lower form. In cells four times as large, relaxed again in r²SCAN at the lower cutoff and with no new search, 55 formation energies moved by 0.13 eV, and 39 levels by 0.12 (root mean squares; both about 9% of that gap). Those of charged added O, of two holes and of two trapped electrons moved by up to 0.5. At the same structures, 16 r²SCAN levels differed in VASP by 0.04 eV, and 47 formation energies by 0.08 (root mean squares; 3 and 6% of that gap). From each method's conduction edge, 27 two-electron levels of added O, and of N, F or Cl in an O's place, lay on average 0.60 eV higher in r²SCAN than in the RPA with G₀W₀'s edge, and 0.42 higher in HSE06 (20 and 14% of G₀W₀'s gap). DD-PBE0's and HISS's differed from the RPA's by 2 and 4% of it (root mean squares). No energy or level of this defect in an amorphous film was compared with a measurement, so those and their trends with composition are unchecked. In crystals, the enthalpies of making Zn₃N₂, GaN and InN from their metals' oxides and N₂, with O₂ given off, were compared with measured ones, at 298 K and with r²SCAN's harmonic modes. HSE06's were 8% too low (0.39 eV for each N; a root mean square), which misses our bar of 0.2 eV, DD-PBE0's 8%, r²SCAN's 6% and HISS's 3%. HSE06's changes between metals were off by 22% of the measured changes, within our bar of 50%. In crystalline ZnO, the (0/−1) level's depth under the conduction edge was compared with a measured optical threshold. HSE06's was 45% too shallow (0.95 eV), which misses our bar of 0.3 eV, r²SCAN's 72%, DD-PBE0's 30% and HISS's 27%, though a threshold can overstate a level's depth. There HSE06 puts most of the neutral form's hole on N, as is observed. The level's change between oxides is unchecked. HSE06's gap of amorphous InGaZnO₄ is 21% under measured ones, and DD-PBE0's and HISS's are 8 to 9% over."], "members": [{"member": "cell 1, site 134 (In3Zn)", "r²SCAN": 0.31, "HSE06": 0.27, "DD-PBE0": 0.36, "HISS": 0.79}, {"member": "cell 1, site 137 (InGa2)", "note": "Its defect led to a lower form of the cell.", "r²SCAN": -0.03, "HSE06": -0.19, "DD-PBE0": -0.09, "HISS": 0.33}, {"member": "cell 2, site 108 (In3)", "r²SCAN": 0.26, "HSE06": -0.07, "DD-PBE0": -0.05, "HISS": 0.11, "HSE06, relaxed": -0.1}, {"member": "cell 2, site 91 (In3)", "r²SCAN": 0.0, "HSE06": -0.3, "DD-PBE0": -0.26, "HISS": -0.04}, {"member": "cell 3, site 73 (In2GaZn)", "r²SCAN": 0.46, "HSE06": 0.08, "DD-PBE0": 0.1, "HISS": 0.18, "HSE06, relaxed": 0.07}, {"member": "cell 3, site 80 (InGa2)", "note": "Its defect led to a lower form of the cell.", "r²SCAN": 0.13, "HSE06": 0.04, "DD-PBE0": 0.14, "HISS": 0.53, "HSE06, relaxed": -0.02}, {"member": "cell 4, site 126 (In2Ga)", "r²SCAN": 0.54, "HSE06": 0.34, "DD-PBE0": 0.44, "HISS": 0.84, "HSE06, relaxed": 0.32}, {"member": "cell 4, site 80 (In2Ga)", "r²SCAN": 1.26, "HSE06": 1.2, "DD-PBE0": 1.32, "HISS": 1.78, "HSE06, relaxed": 1.17}, {"member": "cell 5, site 118 (Ga2Zn)", "r²SCAN": 1.13, "HSE06": 0.84, "DD-PBE0": 0.91, "HISS": 1.25, "HSE06, relaxed": 0.8}, {"member": "cell 5, site 70 (InGaZn)", "r²SCAN": 0.86, "HSE06": 0.59, "DD-PBE0": 0.66, "HISS": 0.99, "HSE06, relaxed": 0.59}, {"member": "cell 6, site 159 (In2Ga)", "r²SCAN": -0.87, "HSE06": -1.14, "DD-PBE0": -1.09, "HISS": -0.89, "HSE06, relaxed": -1.15}, {"member": "cell 6, site 84 (InGa2)", "r²SCAN": 0.3, "HSE06": 0.15, "DD-PBE0": 0.22, "HISS": 0.57, "HSE06, relaxed": 0.13}, {"member": "cell 7, site 144 (In4)", "r²SCAN": -0.13, "HSE06": -0.35, "DD-PBE0": -0.3, "HISS": -0.07, "HSE06, relaxed": -0.34}, {"member": "cell 7, site 162 (InGa2)", "r²SCAN": 0.86, "HSE06": 0.69, "DD-PBE0": 0.78, "HISS": 1.16, "HSE06, relaxed": 0.66}, {"member": "cell 8, site 164 (InGaZn)", "note": "Its charges' forms lie up to 2.9 Å apart.", "r²SCAN": 0.4, "HSE06": 0.12, "DD-PBE0": 0.15, "HISS": 0.33, "HSE06, relaxed": 0.11}, {"member": "cell 8, site 84 (In3Zn)", "r²SCAN": -0.37, "HSE06": -0.63, "DD-PBE0": -0.58, "HISS": -0.34, "HSE06, relaxed": -0.63}], "agreement": {"margin": 0.05, "all methods": {"on_each_member's_sign": {"agree": 12, "disagree": 2, "too_close_to_tell": 2}, "on_each_pair's_order": {"agree": 101, "disagree": 10, "too_close_to_tell": 9}}, "HSE06 against r²SCAN": {"on_each_member's_sign": {"agree": 12, "disagree": 1, "too_close_to_tell": 3}, "on_each_pair's_order": {"agree": 107, "disagree": 4, "too_close_to_tell": 9}, "mean_difference": -0.217, "mean_absolute_difference_as_percent_of_the_mean_size": 43.9, "mean_absolute_difference_in_changes_between_members_as_percent_of_their_mean_size": 18.1}, "DD-PBE0 against r²SCAN": {"on_each_member's_sign": {"agree": 13, "disagree": 0, "too_close_to_tell": 3}, "on_each_pair's_order": {"agree": 105, "disagree": 5, "too_close_to_tell": 10}, "mean_difference": -0.15, "mean_absolute_difference_as_percent_of_the_mean_size": 33.4, "mean_absolute_difference_in_changes_between_members_as_percent_of_their_mean_size": 23.2}, "HISS against r²SCAN": {"on_each_member's_sign": {"agree": 14, "disagree": 0, "too_close_to_tell": 2}, "on_each_pair's_order": {"agree": 101, "disagree": 10, "too_close_to_tell": 9}, "mean_difference": 0.151, "mean_absolute_difference_as_percent_of_the_mean_size": 44.6, "mean_absolute_difference_in_changes_between_members_as_percent_of_their_mean_size": 43.6}, "HSE06, relaxed against r²SCAN": {"on_each_member's_sign": {"agree": 11, "disagree": 1, "too_close_to_tell": 1}, "on_each_pair's_order": {"agree": 72, "disagree": 2, "too_close_to_tell": 4}, "mean_difference": -0.248, "mean_absolute_difference_as_percent_of_the_mean_size": 42.5, "mean_absolute_difference_in_changes_between_members_as_percent_of_their_mean_size": 14.5}}}, {"quantity": "the formation energy at charge +1, in eV", "methods_and_checks": ["Plane-wave PAW DFT in our DFT code, in periodic amorphous cells of about 72 metal atoms that a learned potential quenched and r²SCAN relaxed. r²SCAN found the structures, and the hybrids are single points there. DD-PBE0 has 1/ε∞ of exact exchange, and HISS is a double range-separated hybrid. Each site is an O that was chosen at random, apart from its cell's others. \"HSE06, relaxed\" is no single point, but has each structure converged again in HSE06. At each charge DFT relaxed starting structures about the site. Where a first round of those gave a form of the wanted sort, with an even number of electrons, a learned potential proposed more. The lowest form of that sort was taken, which needn't be the lowest in the cell. Where hops were searched, it then settled, step by step, into any lower minimum that it reaches with its charge kept, either over less than 0.2 eV or, if that minimum is no hop away, by a way no higher than its lowest hop. The film wasn't annealed about it. At −1 it's the ion N³⁻ at the chosen O's site, or within 2.5 Å of it. At 0 that N has one hole, and at +1 it's bonded to a neighbouring O, wherever the two then lie. A lone N with two holes, or one that is bonded to several O, wasn't searched. A single hole counts as trapped if two atoms have at least 0.45 of its spin in r²SCAN, by Hirshfeld's moments. r²SCAN tends to spread a hole, and to distort the film too little about it. It may find none where a hybrid would, and the hybrids' single points may bind one too weakly. That, or a missed form, would make the correlation energy U too low. A formation energy has the Fermi level at the same method's conduction edge, counts N from ½N₂ and O from ½O₂ at rest, and has Kumagai and Oba's correction for a charge's images. A level (q/q′) is the Fermi level at which those charges' lowest forms tie. Unless they say otherwise, levels are counted from the same method's conduction edge in the perfect cell, with its atoms at rest, so a positive one is in the band. The valence edge is that cell's highest filled level, and a level under it means that the holes would rather be in the band. Two charges' forms may lie at different places, and what is calculated from both then includes the energy of that move. A site that has no such form, as one that traps nothing, has no value. At 30 sites of ten such defects in three compositions, r²SCAN's search was repeated with up to twice the starts and other random shakes. Of their 55 forms, 51 kept their energy within 0.05 eV. The other four differed by 0.3 to 0.5 eV (20 to 35% of r²SCAN's mean gap), two each way, so a search can miss a lower form. In cells four times as large, relaxed again in r²SCAN at the lower cutoff and with no new search, 55 formation energies moved by 0.13 eV, and 39 levels by 0.12 (root mean squares; both about 9% of that gap). Those of charged added O, of two holes and of two trapped electrons moved by up to 0.5. At the same structures, 16 r²SCAN levels differed in VASP by 0.04 eV, and 47 formation energies by 0.08 (root mean squares; 3 and 6% of that gap). From each method's conduction edge, 27 two-electron levels of added O, and of N, F or Cl in an O's place, lay on average 0.60 eV higher in r²SCAN than in the RPA with G₀W₀'s edge, and 0.42 higher in HSE06 (20 and 14% of G₀W₀'s gap). DD-PBE0's and HISS's differed from the RPA's by 2 and 4% of it (root mean squares). No energy or level of this defect in an amorphous film was compared with a measurement, so those and their trends with composition are unchecked. In crystals, the enthalpies of making Zn₃N₂, GaN and InN from their metals' oxides and N₂, with O₂ given off, were compared with measured ones, at 298 K and with r²SCAN's harmonic modes. HSE06's were 8% too low (0.39 eV for each N; a root mean square), which misses our bar of 0.2 eV, DD-PBE0's 8%, r²SCAN's 6% and HISS's 3%. HSE06's changes between metals were off by 22% of the measured changes, within our bar of 50%. In crystalline ZnO, the (0/−1) level's depth under the conduction edge was compared with a measured optical threshold. HSE06's was 45% too shallow (0.95 eV), which misses our bar of 0.3 eV, r²SCAN's 72%, DD-PBE0's 30% and HISS's 27%, though a threshold can overstate a level's depth. There HSE06 puts most of the neutral form's hole on N, as is observed. The level's change between oxides is unchecked. HSE06's gap of amorphous InGaZnO₄ is 21% under measured ones, and DD-PBE0's and HISS's are 8 to 9% over."], "members": [{"member": "cell 1, site 134 (In3Zn)", "r²SCAN": 5.54, "HSE06": 5.81, "DD-PBE0": 6.29, "HISS": 6.61, "HSE06, relaxed": 5.84}, {"member": "cell 1, site 137 (InGa2)", "note": "Its defect led to a lower form of the cell.", "r²SCAN": 5.22, "HSE06": 5.44, "DD-PBE0": 5.93, "HISS": 6.3}, {"member": "cell 2, site 108 (In3)", "r²SCAN": 5.89, "HSE06": 5.9, "DD-PBE0": 6.32, "HISS": 6.46, "HSE06, relaxed": 5.91}, {"member": "cell 2, site 91 (In3)", "r²SCAN": 5.22, "HSE06": 5.19, "DD-PBE0": 5.61, "HISS": 5.7, "HSE06, relaxed": 5.23}, {"member": "cell 3, site 73 (In2GaZn)", "r²SCAN": 5.77, "HSE06": 5.77, "DD-PBE0": 6.2, "HISS": 6.27, "HSE06, relaxed": 5.78}, {"member": "cell 3, site 80 (InGa2)", "note": "Its defect led to a lower form of the cell.", "r²SCAN": 4.99, "HSE06": 5.23, "DD-PBE0": 5.72, "HISS": 6.02, "HSE06, relaxed": 5.22}, {"member": "cell 4, site 126 (In2Ga)", "r²SCAN": 5.5, "HSE06": 5.6, "DD-PBE0": 6.07, "HISS": 6.32, "HSE06, relaxed": 5.62}, {"member": "cell 4, site 80 (In2Ga)", "r²SCAN": 6.04, "HSE06": 6.27, "DD-PBE0": 6.77, "HISS": 7.11, "HSE06, relaxed": 6.28}, {"member": "cell 5, site 118 (Ga2Zn)", "r²SCAN": 5.29, "HSE06": 5.41, "DD-PBE0": 5.85, "HISS": 6.0, "HSE06, relaxed": 5.42}, {"member": "cell 5, site 70 (InGaZn)", "r²SCAN": 5.37, "HSE06": 5.48, "DD-PBE0": 5.93, "HISS": 6.18, "HSE06, relaxed": 5.52}, {"member": "cell 6, site 159 (In2Ga)", "r²SCAN": 4.46, "HSE06": 4.55, "DD-PBE0": 4.98, "HISS": 5.06, "HSE06, relaxed": 4.59}, {"member": "cell 6, site 84 (InGa2)", "r²SCAN": 5.68, "HSE06": 5.95, "DD-PBE0": 6.43, "HISS": 6.74, "HSE06, relaxed": 5.98}, {"member": "cell 7, site 144 (In4)", "r²SCAN": 5.49, "HSE06": 5.63, "DD-PBE0": 6.09, "HISS": 6.33, "HSE06, relaxed": 5.66}, {"member": "cell 7, site 162 (InGa2)", "r²SCAN": 5.6, "HSE06": 5.8, "DD-PBE0": 6.27, "HISS": 6.53, "HSE06, relaxed": 5.82}, {"member": "cell 8, site 164 (InGaZn)", "r²SCAN": 5.58, "HSE06": 5.67, "DD-PBE0": 6.1, "HISS": 6.23, "HSE06, relaxed": 5.7}, {"member": "cell 8, site 84 (In3Zn)", "r²SCAN": 5.08, "HSE06": 5.21, "DD-PBE0": 5.67, "HISS": 5.88, "HSE06, relaxed": 5.24}], "agreement": {"margin": 0.05, "all methods": {"on_each_member's_sign": {"agree": 16, "disagree": 0}, "on_each_pair's_order": {"agree": 91, "disagree": 16, "too_close_to_tell": 13}}, "HSE06 against r²SCAN": {"on_each_member's_sign": {"agree": 16, "disagree": 0}, "on_each_pair's_order": {"agree": 103, "disagree": 1, "too_close_to_tell": 16}, "mean_difference": 0.137, "mean_absolute_difference_as_percent_of_the_mean_size": 2.6, "mean_absolute_difference_in_changes_between_members_as_percent_of_their_mean_size": 25.7}, "DD-PBE0 against r²SCAN": {"on_each_member's_sign": {"agree": 16, "disagree": 0}, "on_each_pair's_order": {"agree": 100, "disagree": 7, "too_close_to_tell": 13}, "mean_difference": 0.594, "mean_absolute_difference_as_percent_of_the_mean_size": 11.0, "mean_absolute_difference_in_changes_between_members_as_percent_of_their_mean_size": 32.4}, "HISS against r²SCAN": {"on_each_member's_sign": {"agree": 16, "disagree": 0}, "on_each_pair's_order": {"agree": 91, "disagree": 16, "too_close_to_tell": 13}, "mean_difference": 0.814, "mean_absolute_difference_as_percent_of_the_mean_size": 15.0, "mean_absolute_difference_in_changes_between_members_as_percent_of_their_mean_size": 57.8}, "HSE06, relaxed against r²SCAN": {"on_each_member's_sign": {"agree": 15, "disagree": 0}, "on_each_pair's_order": {"agree": 91, "disagree": 3, "too_close_to_tell": 11}, "mean_difference": 0.154, "mean_absolute_difference_as_percent_of_the_mean_size": 2.8, "mean_absolute_difference_in_changes_between_members_as_percent_of_their_mean_size": 24.7}}}, {"quantity": "the formation energy at charge 0, in eV", "methods_and_checks": ["Plane-wave PAW DFT in our DFT code, in periodic amorphous cells of about 72 metal atoms that a learned potential quenched and r²SCAN relaxed. r²SCAN found the structures, and the hybrids are single points there. DD-PBE0 has 1/ε∞ of exact exchange, and HISS is a double range-separated hybrid. Each site is an O that was chosen at random, apart from its cell's others. \"HSE06, relaxed\" is no single point, but has each structure converged again in HSE06. At each charge DFT relaxed starting structures about the site. Where a first round of those gave a form of the wanted sort, with an even number of electrons, a learned potential proposed more. The lowest form of that sort was taken, which needn't be the lowest in the cell. Where hops were searched, it then settled, step by step, into any lower minimum that it reaches with its charge kept, either over less than 0.2 eV or, if that minimum is no hop away, by a way no higher than its lowest hop. The film wasn't annealed about it. At −1 it's the ion N³⁻ at the chosen O's site, or within 2.5 Å of it. At 0 that N has one hole, and at +1 it's bonded to a neighbouring O, wherever the two then lie. A lone N with two holes, or one that is bonded to several O, wasn't searched. A single hole counts as trapped if two atoms have at least 0.45 of its spin in r²SCAN, by Hirshfeld's moments. r²SCAN tends to spread a hole, and to distort the film too little about it. It may find none where a hybrid would, and the hybrids' single points may bind one too weakly. That, or a missed form, would make the correlation energy U too low. A formation energy has the Fermi level at the same method's conduction edge, counts N from ½N₂ and O from ½O₂ at rest, and has Kumagai and Oba's correction for a charge's images. A level (q/q′) is the Fermi level at which those charges' lowest forms tie. Unless they say otherwise, levels are counted from the same method's conduction edge in the perfect cell, with its atoms at rest, so a positive one is in the band. The valence edge is that cell's highest filled level, and a level under it means that the holes would rather be in the band. Two charges' forms may lie at different places, and what is calculated from both then includes the energy of that move. A site that has no such form, as one that traps nothing, has no value. At 30 sites of ten such defects in three compositions, r²SCAN's search was repeated with up to twice the starts and other random shakes. Of their 55 forms, 51 kept their energy within 0.05 eV. The other four differed by 0.3 to 0.5 eV (20 to 35% of r²SCAN's mean gap), two each way, so a search can miss a lower form. In cells four times as large, relaxed again in r²SCAN at the lower cutoff and with no new search, 55 formation energies moved by 0.13 eV, and 39 levels by 0.12 (root mean squares; both about 9% of that gap). Those of charged added O, of two holes and of two trapped electrons moved by up to 0.5. At the same structures, 16 r²SCAN levels differed in VASP by 0.04 eV, and 47 formation energies by 0.08 (root mean squares; 3 and 6% of that gap). From each method's conduction edge, 27 two-electron levels of added O, and of N, F or Cl in an O's place, lay on average 0.60 eV higher in r²SCAN than in the RPA with G₀W₀'s edge, and 0.42 higher in HSE06 (20 and 14% of G₀W₀'s gap). DD-PBE0's and HISS's differed from the RPA's by 2 and 4% of it (root mean squares). No energy or level of this defect in an amorphous film was compared with a measurement, so those and their trends with composition are unchecked. In crystals, the enthalpies of making Zn₃N₂, GaN and InN from their metals' oxides and N₂, with O₂ given off, were compared with measured ones, at 298 K and with r²SCAN's harmonic modes. HSE06's were 8% too low (0.39 eV for each N; a root mean square), which misses our bar of 0.2 eV, DD-PBE0's 8%, r²SCAN's 6% and HISS's 3%. HSE06's changes between metals were off by 22% of the measured changes, within our bar of 50%. In crystalline ZnO, the (0/−1) level's depth under the conduction edge was compared with a measured optical threshold. HSE06's was 45% too shallow (0.95 eV), which misses our bar of 0.3 eV, r²SCAN's 72%, DD-PBE0's 30% and HISS's 27%, though a threshold can overstate a level's depth. There HSE06 puts most of the neutral form's hole on N, as is observed. The level's change between oxides is unchecked. HSE06's gap of amorphous InGaZnO₄ is 21% under measured ones, and DD-PBE0's and HISS's are 8 to 9% over."], "members": [{"member": "cell 1, site 134 (In3Zn)", "r²SCAN": 4.85, "HSE06": 4.95, "DD-PBE0": 4.98, "HISS": 5.11, "HSE06, relaxed": 4.93}, {"member": "cell 1, site 137 (InGa2)", "note": "Its defect led to a lower form of the cell.", "r²SCAN": 4.53, "HSE06": 4.61, "DD-PBE0": 4.62, "HISS": 4.68, "HSE06, relaxed": 4.6}, {"member": "cell 2, site 108 (In3)", "r²SCAN": 4.83, "HSE06": 4.86, "DD-PBE0": 4.87, "HISS": 4.96, "HSE06, relaxed": 4.86}, {"member": "cell 2, site 91 (In3)", "r²SCAN": 4.66, "HSE06": 4.69, "DD-PBE0": 4.7, "HISS": 4.77}, {"member": "cell 3, site 73 (In2GaZn)", "r²SCAN": 4.87, "HSE06": 4.93, "DD-PBE0": 4.95, "HISS": 5.03, "HSE06, relaxed": 4.92}, {"member": "cell 3, site 80 (InGa2)", "note": "Its defect led to a lower form of the cell.", "r²SCAN": 4.59, "HSE06": 4.65, "DD-PBE0": 4.65, "HISS": 4.7, "HSE06, relaxed": 4.64}, {"member": "cell 4, site 126 (In2Ga)", "r²SCAN": 4.45, "HSE06": 4.49, "DD-PBE0": 4.49, "HISS": 4.54, "HSE06, relaxed": 4.49}, {"member": "cell 4, site 80 (In2Ga)", "r²SCAN": 4.53, "HSE06": 4.56, "DD-PBE0": 4.56, "HISS": 4.62, "HSE06, relaxed": 4.56}, {"member": "cell 5, site 118 (Ga2Zn)", "r²SCAN": 4.36, "HSE06": 4.46, "DD-PBE0": 4.46, "HISS": 4.52, "HSE06, relaxed": 4.45}, {"member": "cell 5, site 70 (InGaZn)", "r²SCAN": 4.48, "HSE06": 4.56, "DD-PBE0": 4.57, "HISS": 4.64, "HSE06, relaxed": 4.55}, {"member": "cell 6, site 159 (In2Ga)", "r²SCAN": 4.51, "HSE06": 4.54, "DD-PBE0": 4.54, "HISS": 4.58, "HSE06, relaxed": 4.54}, {"member": "cell 6, site 84 (InGa2)", "r²SCAN": 4.97, "HSE06": 5.06, "DD-PBE0": 5.08, "HISS": 5.18, "HSE06, relaxed": 5.06}, {"member": "cell 7, site 144 (In4)", "note": "Its own metals are In3.", "r²SCAN": 4.65, "HSE06": 4.7, "DD-PBE0": 4.71, "HISS": 4.81, "HSE06, relaxed": 4.7}, {"member": "cell 7, site 162 (InGa2)", "r²SCAN": 4.46, "HSE06": 4.52, "DD-PBE0": 4.51, "HISS": 4.52, "HSE06, relaxed": 4.52}, {"member": "cell 8, site 164 (InGaZn)", "r²SCAN": 4.76, "HSE06": 4.82, "DD-PBE0": 4.83, "HISS": 4.89, "HSE06, relaxed": 4.82}, {"member": "cell 8, site 84 (In3Zn)", "note": "Its own metals are In2Zn.", "r²SCAN": 4.61, "HSE06": 4.7, "DD-PBE0": 4.72, "HISS": 4.84, "HSE06, relaxed": 4.7}], "agreement": {"margin": 0.05, "all methods": {"on_each_member's_sign": {"agree": 16, "disagree": 0}, "on_each_pair's_order": {"agree": 94, "disagree": 0, "too_close_to_tell": 26}}, "HSE06 against r²SCAN": {"on_each_member's_sign": {"agree": 16, "disagree": 0}, "on_each_pair's_order": {"agree": 96, "disagree": 0, "too_close_to_tell": 24}, "mean_difference": 0.0619, "mean_absolute_difference_as_percent_of_the_mean_size": 1.3, "mean_absolute_difference_in_changes_between_members_as_percent_of_their_mean_size": 14.5}, "DD-PBE0 against r²SCAN": {"on_each_member's_sign": {"agree": 16, "disagree": 0}, "on_each_pair's_order": {"agree": 96, "disagree": 0, "too_close_to_tell": 24}, "mean_difference": 0.0706, "mean_absolute_difference_as_percent_of_the_mean_size": 1.5, "mean_absolute_difference_in_changes_between_members_as_percent_of_their_mean_size": 18.0}, "HISS against r²SCAN": {"on_each_member's_sign": {"agree": 16, "disagree": 0}, "on_each_pair's_order": {"agree": 98, "disagree": 0, "too_close_to_tell": 22}, "mean_difference": 0.142, "mean_absolute_difference_as_percent_of_the_mean_size": 3.1, "mean_absolute_difference_in_changes_between_members_as_percent_of_their_mean_size": 31.2}, "HSE06, relaxed against r²SCAN": {"on_each_member's_sign": {"agree": 15, "disagree": 0}, "on_each_pair's_order": {"agree": 85, "disagree": 0, "too_close_to_tell": 20}, "mean_difference": 0.0593, "mean_absolute_difference_as_percent_of_the_mean_size": 1.3, "mean_absolute_difference_in_changes_between_members_as_percent_of_their_mean_size": 12.0}}}, {"quantity": "the formation energy at charge −1, in eV", "methods_and_checks": ["Plane-wave PAW DFT in our DFT code, in periodic amorphous cells of about 72 metal atoms that a learned potential quenched and r²SCAN relaxed. r²SCAN found the structures, and the hybrids are single points there. DD-PBE0 has 1/ε∞ of exact exchange, and HISS is a double range-separated hybrid. Each site is an O that was chosen at random, apart from its cell's others. \"HSE06, relaxed\" is no single point, but has each structure converged again in HSE06. At each charge DFT relaxed starting structures about the site. Where a first round of those gave a form of the wanted sort, with an even number of electrons, a learned potential proposed more. The lowest form of that sort was taken, which needn't be the lowest in the cell. Where hops were searched, it then settled, step by step, into any lower minimum that it reaches with its charge kept, either over less than 0.2 eV or, if that minimum is no hop away, by a way no higher than its lowest hop. The film wasn't annealed about it. At −1 it's the ion N³⁻ at the chosen O's site, or within 2.5 Å of it. At 0 that N has one hole, and at +1 it's bonded to a neighbouring O, wherever the two then lie. A lone N with two holes, or one that is bonded to several O, wasn't searched. A single hole counts as trapped if two atoms have at least 0.45 of its spin in r²SCAN, by Hirshfeld's moments. r²SCAN tends to spread a hole, and to distort the film too little about it. It may find none where a hybrid would, and the hybrids' single points may bind one too weakly. That, or a missed form, would make the correlation energy U too low. A formation energy has the Fermi level at the same method's conduction edge, counts N from ½N₂ and O from ½O₂ at rest, and has Kumagai and Oba's correction for a charge's images. A level (q/q′) is the Fermi level at which those charges' lowest forms tie. Unless they say otherwise, levels are counted from the same method's conduction edge in the perfect cell, with its atoms at rest, so a positive one is in the band. The valence edge is that cell's highest filled level, and a level under it means that the holes would rather be in the band. Two charges' forms may lie at different places, and what is calculated from both then includes the energy of that move. A site that has no such form, as one that traps nothing, has no value. At 30 sites of ten such defects in three compositions, r²SCAN's search was repeated with up to twice the starts and other random shakes. Of their 55 forms, 51 kept their energy within 0.05 eV. The other four differed by 0.3 to 0.5 eV (20 to 35% of r²SCAN's mean gap), two each way, so a search can miss a lower form. In cells four times as large, relaxed again in r²SCAN at the lower cutoff and with no new search, 55 formation energies moved by 0.13 eV, and 39 levels by 0.12 (root mean squares; both about 9% of that gap). Those of charged added O, of two holes and of two trapped electrons moved by up to 0.5. At the same structures, 16 r²SCAN levels differed in VASP by 0.04 eV, and 47 formation energies by 0.08 (root mean squares; 3 and 6% of that gap). From each method's conduction edge, 27 two-electron levels of added O, and of N, F or Cl in an O's place, lay on average 0.60 eV higher in r²SCAN than in the RPA with G₀W₀'s edge, and 0.42 higher in HSE06 (20 and 14% of G₀W₀'s gap). DD-PBE0's and HISS's differed from the RPA's by 2 and 4% of it (root mean squares). No energy or level of this defect in an amorphous film was compared with a measurement, so those and their trends with composition are unchecked. In crystals, the enthalpies of making Zn₃N₂, GaN and InN from their metals' oxides and N₂, with O₂ given off, were compared with measured ones, at 298 K and with r²SCAN's harmonic modes. HSE06's were 8% too low (0.39 eV for each N; a root mean square), which misses our bar of 0.2 eV, DD-PBE0's 8%, r²SCAN's 6% and HISS's 3%. HSE06's changes between metals were off by 22% of the measured changes, within our bar of 50%. In crystalline ZnO, the (0/−1) level's depth under the conduction edge was compared with a measured optical threshold. HSE06's was 45% too shallow (0.95 eV), which misses our bar of 0.3 eV, r²SCAN's 72%, DD-PBE0's 30% and HISS's 27%, though a threshold can overstate a level's depth. There HSE06 puts most of the neutral form's hole on N, as is observed. The level's change between oxides is unchecked. HSE06's gap of amorphous InGaZnO₄ is 21% under measured ones, and DD-PBE0's and HISS's are 8 to 9% over."], "members": [{"member": "cell 1, site 134 (In3Zn)", "r²SCAN": 4.47, "HSE06": 4.37, "DD-PBE0": 4.03, "HISS": 4.4}, {"member": "cell 1, site 137 (InGa2)", "note": "Its own metals are InGa3. Its defect led to a lower form of the cell.", "r²SCAN": 3.81, "HSE06": 3.59, "DD-PBE0": 3.21, "HISS": 3.39, "HSE06, relaxed": 3.55}, {"member": "cell 2, site 108 (In3)", "note": "Its own metals are In3Ga.", "r²SCAN": 4.02, "HSE06": 3.75, "DD-PBE0": 3.37, "HISS": 3.57, "HSE06, relaxed": 3.72}, {"member": "cell 2, site 91 (In3)", "note": "Its own metals are In3Zn.", "r²SCAN": 4.09, "HSE06": 3.89, "DD-PBE0": 3.53, "HISS": 3.81, "HSE06, relaxed": 3.85}, {"member": "cell 3, site 73 (In2GaZn)", "r²SCAN": 4.43, "HSE06": 4.18, "DD-PBE0": 3.79, "HISS": 3.97, "HSE06, relaxed": 4.14}, {"member": "cell 3, site 80 (InGa2)", "note": "Its own metals are In2Ga2. Its defect led to a lower form of the cell.", "r²SCAN": 4.32, "HSE06": 4.1, "DD-PBE0": 3.72, "HISS": 3.91, "HSE06, relaxed": 4.05}, {"member": "cell 4, site 126 (In2Ga)", "note": "Its own metals are In2Ga2.", "r²SCAN": 3.94, "HSE06": 3.73, "DD-PBE0": 3.36, "HISS": 3.61, "HSE06, relaxed": 3.69}, {"member": "cell 4, site 80 (In2Ga)", "r²SCAN": 4.27, "HSE06": 4.05, "DD-PBE0": 3.67, "HISS": 3.92, "HSE06, relaxed": 4.0}, {"member": "cell 5, site 118 (Ga2Zn)", "note": "Its own metals are InGa2Zn.", "r²SCAN": 4.56, "HSE06": 4.35, "DD-PBE0": 3.99, "HISS": 4.3, "HSE06, relaxed": 4.28}, {"member": "cell 5, site 70 (InGaZn)", "note": "Its own metals are InGaZn2.", "r²SCAN": 4.44, "HSE06": 4.23, "DD-PBE0": 3.86, "HISS": 4.09, "HSE06, relaxed": 4.18}, {"member": "cell 6, site 159 (In2Ga)", "note": "Its own metals are In3Ga.", "r²SCAN": 3.69, "HSE06": 3.39, "DD-PBE0": 3.01, "HISS": 3.22, "HSE06, relaxed": 3.34}, {"member": "cell 6, site 84 (InGa2)", "r²SCAN": 4.55, "HSE06": 4.32, "DD-PBE0": 3.95, "HISS": 4.19, "HSE06, relaxed": 4.27}, {"member": "cell 7, site 144 (In4)", "r²SCAN": 3.68, "HSE06": 3.42, "DD-PBE0": 3.04, "HISS": 3.22, "HSE06, relaxed": 3.39}, {"member": "cell 7, site 162 (InGa2)", "note": "Its own metals are InGa2Zn.", "r²SCAN": 4.18, "HSE06": 3.93, "DD-PBE0": 3.54, "HISS": 3.68, "HSE06, relaxed": 3.89}, {"member": "cell 8, site 164 (InGaZn)", "note": "Its own metals are InGaZn2.", "r²SCAN": 4.35, "HSE06": 4.09, "DD-PBE0": 3.71, "HISS": 3.87, "HSE06, relaxed": 4.05}, {"member": "cell 8, site 84 (In3Zn)", "note": "Its own metals are In2GaZn.", "r²SCAN": 3.76, "HSE06": 3.56, "DD-PBE0": 3.2, "HISS": 3.46, "HSE06, relaxed": 3.54}], "agreement": {"margin": 0.05, "all methods": {"on_each_member's_sign": {"agree": 16, "disagree": 0}, "on_each_pair's_order": {"agree": 106, "disagree": 3, "too_close_to_tell": 11}}, "HSE06 against r²SCAN": {"on_each_member's_sign": {"agree": 16, "disagree": 0}, "on_each_pair's_order": {"agree": 107, "disagree": 0, "too_close_to_tell": 13}, "mean_difference": -0.226, "mean_absolute_difference_as_percent_of_the_mean_size": 5.4, "mean_absolute_difference_in_changes_between_members_as_percent_of_their_mean_size": 12.6}, "DD-PBE0 against r²SCAN": {"on_each_member's_sign": {"agree": 16, "disagree": 0}, "on_each_pair's_order": {"agree": 107, "disagree": 1, "too_close_to_tell": 12}, "mean_difference": -0.599, "mean_absolute_difference_as_percent_of_the_mean_size": 14.4, "mean_absolute_difference_in_changes_between_members_as_percent_of_their_mean_size": 16.0}, "HISS against r²SCAN": {"on_each_member's_sign": {"agree": 16, "disagree": 0}, "on_each_pair's_order": {"agree": 106, "disagree": 3, "too_close_to_tell": 11}, "mean_difference": -0.372, "mean_absolute_difference_as_percent_of_the_mean_size": 8.9, "mean_absolute_difference_in_changes_between_members_as_percent_of_their_mean_size": 33.2}, "HSE06, relaxed against r²SCAN": {"on_each_member's_sign": {"agree": 15, "disagree": 0}, "on_each_pair's_order": {"agree": 96, "disagree": 0, "too_close_to_tell": 9}, "mean_difference": -0.277, "mean_absolute_difference_as_percent_of_the_mean_size": 6.7, "mean_absolute_difference_in_changes_between_members_as_percent_of_their_mean_size": 9.3}}}]}